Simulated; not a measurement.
{"material": "amorphous Si₄₄N₃₂C₂₄ at 2.489 g/cm³", "nominal_atomic_percent": {"C": 24.0, "N": 32.0, "Si": 44.0}, "how_its_cells_were_made": "Learned potentials (NEPs) cooled 6 melts of about 100 atoms (starting temperature 3600 to 4300 K) at 8 to 9.4 K/ps, at the stated density. Of several coolings of each, the amorphous one of lowest energy was annealed by the learned potential PET-MAD. The amorphous ones were 3 from NEP89 and 3 from the NEP fitted to PBEsol. VASP, in r²SCAN+rVV10 without spin, then relaxed each glass's atoms at 0 K. Springs hindered gas molecules from forming while it was hot. The density is an input. So fast a quench leaves far more dangling bonds than a real film has, and the composition may really crystallise or unmix.", "cell": "Number 3 of 6. One cell's values scatter about the glass's.", "atoms_in_the_cell": {"C": 24, "N": 32, "Si": 44}, "structure": {"method": "A learned potential's quench, last relaxed in r²SCAN+rVV10 by our DFT code.", "cubic_cell_side_angstrom": 10.958, "positions_angstrom": {"C": [[8.17, 6.47, 1.5], [3.96, 6.46, 9.44], [1.0, 1.79, 3.9], [1.95, 2.15, 8.14], [0.18, 4.95, 2.15], [7.18, 7.69, 6.94], [3.49, 6.0, 1.0], [0.22, 1.8, 2.83], [6.45, 5.19, 10.95], [7.41, 5.33, 1.06], [9.01, 9.24, 8.47], [1.49, 4.92, 1.4], [4.67, 1.5, 4.03], [7.55, 0.97, 10.46], [3.22, 8.51, 6.95], [3.49, 5.41, 6.43], [1.74, 1.73, 4.99], [3.15, 6.24, 10.54], [9.53, 9.24, 9.74], [6.11, 3.89, 10.55], [6.22, 1.02, 10.62], [1.6, 2.19, 9.48], [8.0, 8.87, 3.74], [3.7, 2.72, 0.81]], "N": [[4.95, 2.95, 7.79], [9.04, 2.9, 1.45], [4.63, 9.52, 10.78], [2.73, 8.65, 1.66], [0.11, 7.1, 0.28], [0.57, 4.9, 9.57], [2.32, 0.04, 0.91], [5.81, 10.05, 8.22], [6.24, 5.25, 8.03], [9.13, 5.35, 8.28], [2.88, 10.08, 4.1], [1.45, 5.57, 4.83], [5.68, 4.14, 5.18], [9.81, 0.45, 0.6], [8.11, 5.23, 5.89], [3.81, 0.77, 9.44], [6.25, 2.8, 2.32], [7.47, 9.67, 1.02], [9.62, 2.81, 9.67], [5.6, 7.87, 1.81], [6.56, 6.74, 4.15], [3.7, 4.41, 3.37], [5.28, 9.13, 5.4], [0.13, 9.85, 2.87], [0.25, 7.5, 8.34], [3.58, 7.25, 3.88], [6.63, 7.91, 9.83], [8.08, 4.28, 3.67], [10.43, 7.14, 3.24], [3.86, 0.4, 6.6], [10.37, 8.61, 5.59], [1.8, 9.01, 9.8]], "Si": [[10.04, 8.65, 3.97], [4.7, 9.84, 6.91], [6.81, 8.17, 5.2], [4.91, 3.28, 3.84], [2.78, 1.44, 10.8], [1.94, 9.97, 2.52], [10.15, 0.26, 2.32], [6.08, 8.72, 0.4], [10.96, 5.61, 3.92], [3.72, 1.59, 7.91], [9.29, 4.28, 5.0], [5.47, 2.53, 0.61], [0.99, 2.59, 6.57], [1.66, 8.97, 8.01], [3.89, 7.46, 2.14], [0.26, 3.27, 10.14], [10.77, 3.21, 1.63], [9.62, 2.37, 6.33], [7.77, 3.79, 2.1], [3.15, 5.69, 4.51], [10.39, 8.8, 7.2], [8.99, 1.93, 0.04], [5.86, 6.36, 9.59], [10.07, 6.49, 1.66], [1.31, 5.85, 10.8], [3.56, 6.83, 7.61], [4.99, 4.37, 6.77], [3.16, 4.25, 1.67], [8.61, 10.36, 10.85], [1.49, 4.9, 6.46], [7.1, 8.82, 8.33], [7.83, 10.35, 2.67], [7.13, 7.5, 2.67], [10.86, 5.73, 8.2], [8.84, 3.5, 8.27], [6.13, 1.13, 3.15], [3.64, 8.68, 4.88], [0.17, 8.29, 10.01], [3.31, 0.66, 4.93], [2.9, 9.52, 0.17], [5.15, 10.76, 9.72], [7.81, 6.03, 7.31], [6.38, 3.55, 8.74], [6.98, 5.18, 4.65]]}}, "density": {"method": "It's an input.", "g_per_cm3": 2.49}, "pressure": {"method": "The static pressure at that density, in r²SCAN+rVV10 by our DFT code.", "known_error": "It was within 1.5 GPa of VASP's in 19 films. It depends on the quench, and isn't a prediction of a deposited film's stress.", "gpa": -7.3}, "thermal_conductivity": {"method": "Calculated by the harmonic theory of Allen and Feldman, in r²SCAN+rVV10 without spin, by our plane-wave PAW DFT code. That relaxed the cell's atoms again at its volume, to 0.003 eV/Å, and found its force constants by perturbation theory, at 500 eV and the k-point (¼, ¼, ¼). They were interpolated to 4×4×4 wavevectors. The long-ranged forces of the Born charges are left out in this cell, where the filled and empty levels at that k-point, which may be a defect's, lie within 0.5 eV, and the levels there are smeared by 0.05 eV. A mode's diffusivity sums its couplings to the others by the heat flux, and we gave that sum's delta function a Gaussian's standard deviation of 1.7 meV, which is four spacings of the lower half of the modes. The modes have Bose–Einstein statistics, and the structure is frozen at every temperature. Anharmonicity, the long free paths of sound waves, any electrons' heat and a film's interfaces are left out.", "known_error": "It failed its check, and can read far too low. For 17 films of silicon nitride, silicon and carbon at room temperature, it gave a median 0.7 of the measured value, and 0.4 to 1.0 for eight in ten. It told them apart no better than one constant does. Hydrogenated silicon came out at a third of the measured value, and a bulk diamond-like carbon at under a tenth. Three carbon films read 0.8 to 1.5 at room temperature, and 0.4 to 0.9 at 100 K.", "cautions": ["Some of these results are doubtful; see the notes after them."], "at_300_k_w_per_m_k": 1.19, "along_x_y_and_z_at_300_k_w_per_m_k": [1.18, 1.04, 1.36], "by_temperature_w_per_m_k": {"100 K": 0.495, "150 K": 0.771, "200 K": 0.966, "250 K": 1.1, "300 K": 1.19, "400 K": 1.31, "500 K": 1.37, "600 K": 1.41}, "notes_on_the_results": {"cautions": ["In this cell, halving or doubling the Gaussian changes the value at 100 K by 21%."]}}, "run_times": ["r²SCAN+rVV10 relaxation, perturbation theory and Allen–Feldman sums in our DFT code (100 atoms): 396 s on 16 vCPUs (AMD EPYC)."]}